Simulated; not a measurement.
{"formula": "Rb2TlNp2O7", "space_group": "P-1", "property": "relaxed structure and formation energy", "method": {"name": "r²SCAN+U (U = 1 eV on Np)", "program": "dft", "known_error": "On 18 oxides and halides of Np and Pu in our tests, each left out of the fit of its elements' energies, it missed measured formation enthalpies by 0.04 eV per atom on average, but, partly against estimated enthalpies, it put some halides 0.05 to 0.27 too low."}, "notes": ["A learned potential took the relaxation's first steps, and DFT finished it. No distortion of lower symmetry was looked for, except any that an order of spins or orbitals brings, so the crystal may be unstable against one.", "The values with spin–orbit coupling rest on a further run, with no atom moved and the spins started along c. All the others leave it out.", "The hull is built from a list of measured and predicted phases of these elements, in the same method. Most of those were relaxed by a learned potential and then loosely by DFT, which in a few left the potential's cell as it was.", "The energies of the metals with a U, and of O₂, F₂ and Cl₂, each have a shift that is fitted to measured formation enthalpies.", "A label such as Rb1 counts that element's sites, in the structure's order.", "The formation energy is relative to bcc Rb, hcp Tl, Np's fitted energy and O₂'s fitted energy.", "Our list of phases has no other structure of this formula, so none was compared.", "The moments on neptunium are the spins alone, without the orbital moment, which opposes the spin and is usually as large or larger. The real moments on neptunium, and their order, may be quite different, or they may vanish.", "Neptunium has no stable isotope, so this crystal is radioactive.", "The formation energy isn't corrected for spin–orbit coupling.", "In our tests on NpO₂ and PuO₂, the gap in r²SCAN+U was 0.9 to 1.4 eV too narrow (against the measured gaps in McCleskey et al., J. Appl. Phys. 113, 013515, 2013).", "With spin–orbit coupling a gap in r²SCAN+U is usually too narrow, so it needn't be nearer the real one than the gap without.", "r²SCAN+U can choose the wrong magnetic order, or give one to a crystal that really has none.", "With a U, an order of the f orbitals can distort a crystal far more than it really does."], "caution": "Some of these results are doubtful; see the notes after them.", "structure": {"cell": {"a": 6.139, "b": 6.144, "c": 11.686, "alpha": 89.85, "beta": 74.94, "gamma": 89.98}, "sites": [["Rb", "2i", 0.0595, 0.25, 0.3804], ["Rb", "2i", 0.4404, 0.2495, 0.6193], ["Tl", "2i", 0.2505, 0.2505, 0.0001], ["Np", "2i", 0.1554, 0.7505, 0.188], ["Np", "2i", 0.3468, 0.7494, 0.8075], ["O", "2i", 0.0687, 0.7526, 0.3572], ["O", "2i", 0.1069, 0.9876, 0.8096], ["O", "2i", 0.1078, 0.512, 0.8099], ["O", "2i", 0.2466, 0.7484, 0.0102], ["O", "2i", 0.4152, 0.4892, 0.1898], ["O", "2i", 0.4163, 0.0134, 0.19], ["O", "2i", 0.434, 0.7493, 0.6334]], "relaxed_in": "r²SCAN+U (U = 1 eV on Np)", "before_relaxation": {"source": "a calculated one from the Alexandria database", "space_group": "I4/mmm", "cell": {"a": 4.337, "c": 22.878}, "sites": [["Rb", "4e", 0, 0, 0.1905], ["Tl", "2a", 0, 0, 0], ["Np", "4e", 0, 0, 0.406], ["O", "2b", 0, 0, 0.5], ["O", "4e", 0, 0, 0.3205], ["O", "8g", 0, 0.5, 0.0947]]}}, "values": {"formation_energy_eV_per_atom": -2.573, "energy_above_hull_meV_per_atom": 42, "band_gap_eV": 1.7, "gap_is_direct": false, "least_direct_gap_eV": 1.87, "density_g_per_cm3": 7.5, "volume_Å3_per_atom": 17.73, "magnetic_order": "antiferromagnetic", "kind_of_order_is_decided_in_this_method": true, "net_moment_μB_per_formula_unit": 0.0, "band_gap_with_spin_orbit_eV": 1.49, "dimensions_of_bonding": 3, "is_polar": false, "nearest_neighbours_Å": {"Np–O": 1.91, "Rb–O": 2.85, "Tl–O": 3.04}, "neighbours": {"Rb1 and Rb2": "9 O at 2.85 to 3.10 Å", "Tl": "12 O at 3.04 to 3.09 Å [TlO₁₂ cuboctahedron]", "Np1": "6 O (2 at 1.91 to 2.01 and 4 at 2.27 to 2.28 Å, the nearest two 180° apart) [NpO₆ octahedron, uneven bonds]", "Np2": "6 O at 1.97 to 2.29 Å [NpO₆ octahedron, uneven bonds]", "O1 and O7": "1 Np at 1.91 to 1.97 Å and 5 Rb at 2.85 to 3.10 Å", "O2, O3, O5 and O6": "2 Np at 2.06 to 2.28 Å (180° apart), 2 Rb at 3.05 to 3.06 Å and 2 Tl at 3.04 to 3.07 Å", "O4": "2 Np at 2.01 and 2.29 Å (179° apart) and 4 Tl (2 at 3.06, 1 at 3.08 and 1 at 3.09 Å)"}, "shortest_distances_of_other_pairs_Å": {"Rb–Np": 3.73, "Tl–Np": 3.73}, "lowest_mixture_of_other_formulas": [{"formula": "Rb2NpO4", "space_group": "I4/mmm", "share_of_atoms": 0.438, "formation_energy_eV_per_atom": -2.655, "structure_is_from": "the Materials Project"}, {"formula": "Rb2Np2O7", "space_group": "Imma", "share_of_atoms": 0.229, "formation_energy_eV_per_atom": -2.801, "structure_is_by_analogy": true}, {"formula": "Tl4NpO5", "space_group": "I4/m", "share_of_atoms": 0.208, "formation_energy_eV_per_atom": -1.7, "structure_is_from": "Alexandria"}, {"formula": "NpO2", "space_group": "Fm-3m", "share_of_atoms": 0.125, "formation_energy_eV_per_atom": -3.662, "structure_is_from": "the Materials Project"}], "energy_above_that_mixture_meV_per_atom": 42}, "notes_on_the_results": {"notes": ["The crystal's structure is within 0.1 Å of space group Cmcm.", "The crystal's relaxation began in space group I4/mmm with 12 atoms in the primitive cell, and didn't keep that symmetry.", "Through its 12 O, Tl shares faces with 4 Tl and 8 Np, and corners with 4 Tl. Through its 6 O, each Np shares faces with 4 Tl, and corners with 5 Np (Np–O–Np 179 to 180°). That count leaves out Rb.", "Occupations of the f shells' natural orbitals, out of 1 for each spin, with U = 1 eV on Np: Np1, majority 0.99, 0.98, 0.46, 0.19 × 2, 0.08, 0.07 and minority 0.29, 0.15 × 2, 0.07 × 2, 0.04, 0.00; Np2, majority 1.00, 0.36 × 3, 0.16, 0.14 × 2 and minority 0.26, 0.25, 0.23, 0.13 × 3, 0.00. These 5f orbitals are found without spin–orbit coupling, which would mix them, so the real states are combinations of them.", "The electrons with a U may settle in several states, and this is the lowest that a search found in this cell. The orbitals with a U have less symmetry than the starting structure, and the atoms were free to follow.", "The band gap is indirect, from the zone-boundary point k = (0.5, 0.5, 0.5) to Γ. The least direct gap lies at the zone-boundary point k = (0.5, −0.5, 0). Here k is in the reciprocal axes of the conventional cell."]}, "run_times": {"relaxation_and_ground_state": ["The learned potential PET-OMat, first guess at the structure, which DFT may not use (12 atoms): 8 s on 4 vCPUs (AMD EPYC).", "r²SCAN+U single point, 8 runs: from 29 s (12 atoms, 49 k-points, spin-polarised) to 2.3 min (24 atoms, 12 k-points, spin-polarised, light settings) on 4 vCPUs (Intel Xeon), summing to 11 min.", "r²SCAN+U single point, 11 runs (spin-polarised): from 17 s (12 atoms, 140 k-points, light settings) to 2.6 min (24 atoms, 50 k-points, light settings) on 16 vCPUs, summing to 11 min.", "r²SCAN+U search for the lowest filling of the orbitals, 2 runs (spin-polarised, light settings): 2.4 min (24 atoms, 9 k-points) and 4.0 min (12 atoms, 25 k-points) on 4 vCPUs (Intel Xeon).", "r²SCAN+U relaxation, 9 runs (spin-polarised): from 92 s (12 atoms, 200 k-points, 4 steps) to 30 min (24 atoms, 50 k-points, 19 steps) on 16 vCPUs, summing to 78 min.", "r²SCAN+U single point with band energies, 3 runs (24 atoms, spin-polarised): from 30 s (16 k-points, bands at 13 k-points) to 6.6 min (96 k-points, bands at 60 k-points) on 16 vCPUs, summing to 10 min.", "r²SCAN+U+SOC single point with band energies, 2 runs (24 atoms, 16 k-points): 8.4 min (bands at 13 k-points) and 2.8 h (with a search for the band edges over many further k-points) on 16 vCPUs (Intel Xeon).", "Together these used 75 vCPU-hours."]}}